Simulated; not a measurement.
{"formula": "Zr3IBr7", "space_group": "P3m1", "property": "electric field gradients and quadrupole couplings", "method": {"name": "r²SCAN+rVV10", "program": "dft", "known_error": "In our tests on 74 crystals, none a known magnet or with a U, 83 quadrupole couplings lay typically 10% from the measured ones, but small ones can be far off, and in four salts with nearly degenerate d orbitals Fe's Mössbauer splittings were mostly 1.6 to 3 times too large."}, "notes": ["The gradients are for atoms at rest. Vzz is the tensor's principal value of largest size. A coupling is the size of eQVzz/h, for the isotope's tabulated quadrupole moment Q (Stone, IAEA, INDC(NDS)-0833, 2021). A site's number counts its element's sites in the structure's order.", "Spin–orbit coupling is left out, which can move the gradients at and beside I. In our tests it moved some heavy elements' by next to nothing, and Bi's in Bi₂Se₃ by over half.", "The gradients are those of the magnetic state, whose order, uneven filling of the orbitals or slight distortion can give a site a gradient or an asymmetry that the structure's symmetry forbids. Where it makes a site's atoms differ, the largest is given. An NQR line leaves out the hyperfine field of that order, which would split it.", "The remaining notes are on the crystal's structure and ground state.", "Without a U, the gap in r²SCAN+rVV10 of a compound with moments on an open d shell can be several times too narrow.", "r²SCAN+rVV10 can choose the wrong magnetic order, or give one to a crystal that really has none."], "caution": "The crystal's structure or ground state is in some doubt; see the notes after the results.", "structure": {"cell": {"a": 7.44, "c": 6.909}, "sites": [["Zr", "3d", 0.1436, 0.8564, 0], ["I", "1a", 0, 0, 0.3224], ["Br", "1b", "1/3", "2/3", 0.7785], ["Br", "3d", 0.5011, 0.4989, 0.2122], ["Br", "3d", 0.8296, 0.1704, 0.7523]], "relaxed_in": "r²SCAN+rVV10", "starting_structure": "a calculated one from the Alexandria database"}, "values": {"sites": {"Zr": {"Vzz_1e21_V_per_m2": -4.21, "asymmetry": 0.02, "isotope": "91Zr", "quadrupole_coupling_size_MHz": 17.9, "highest_NQR_line_MHz": 5.38}, "I": {"Vzz_1e21_V_per_m2": 11.3, "asymmetry": 0.0, "isotope": "127I", "quadrupole_coupling_size_MHz": 188, "highest_NQR_line_MHz": 56.3}, "Br1": {"Vzz_1e21_V_per_m2": -6.34, "asymmetry": 0.0, "Vzz_axis": "along c", "isotope": "79Br", "quadrupole_coupling_size_MHz": 47.3, "highest_NQR_line_MHz": 23.6}, "Br2": {"Vzz_1e21_V_per_m2": -14.1, "asymmetry": 0.72, "Vzz_axis": "at 87° to its shortest bond (to Zr)", "isotope": "79Br", "quadrupole_coupling_size_MHz": 105, "highest_NQR_line_MHz": 56.9}, "Br3": {"Vzz_1e21_V_per_m2": -11.8, "asymmetry": 0.3, "Vzz_axis": "at 85° to its shortest bond (to Zr)", "isotope": "79Br", "quadrupole_coupling_size_MHz": 88.4, "highest_NQR_line_MHz": 44.9}}}, "ground_state": {"method": "r²SCAN+rVV10", "program": "dft", "energy_above_hull_meV_per_atom": 0, "magnetic_order": "ferromagnetic", "kind_of_order_is_decided_in_this_method": false}, "notes_on_the_results": {"notes": ["By Löwdin's projections, Br1's p orbital along the axis of Vzz holds 1.84 electrons, and the two across it 1.77 each on average; Br2's p orbital along the axis of Vzz holds 1.87 electrons, and the two across it 1.76 each on average; Br3's p orbital along the axis of Vzz holds 1.84 electrons, and the two across it 1.73 each on average. These counts move charge from anions to cations, so they compare only between sites with like neighbours, and to about 0.03 electron. In our tests an imbalance of under 0.2 electron followed the gradient poorly.", "The remaining notes are on the crystal's structure and ground state.", "The magnetic order is undecided, since the lowest states are too close to rank with confidence.", "The gap depends on the order: in r²SCAN+rVV10 and on the same k-points, another state, with opposed spins and no net moment, has a gap that is 0.16 eV wider."]}, "run_times": {"this_property": ["r²SCAN+rVV10 single point with electric field gradients (11 atoms, 144 k-points, spin-polarised): 23 s on 16 vCPUs (AMD EPYC).", "r²SCAN+rVV10 single point (11 atoms, 144 k-points, spin-polarised): 28 s on 16 vCPUs (AMD EPYC).", "Together these used 14 vCPU-minutes."]}}